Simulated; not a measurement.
{"formula": "Cs3PrNd2Te6", "space_group": "C2/m", "property": "band gap", "method": {"name": "HSE06, without phonons or spin–orbit coupling, but for the values that name the coupling", "program": "our DFT code", "known_error": "In our tests on six semiconductors with 4f electrons in the core, HSE06's gap was narrower than the measured one, mostly an edge of absorption, by 0.35 eV on average and by up to 0.6."}, "notes": ["HSE06's band edges were sought on its k-mesh, at points where the ground state's bands lie at or near their edges, and where its own levels pointed to a narrower gap. So a place that symmetry doesn't fix is usually taken from those bands, and is only rough.", "Real 4f levels can lie within the gap, and absorb light below it.", "Coordinates of k are in the reciprocal axes of the conventional cell.", "The remaining notes are on the crystal's structure and ground state.", "Pr and Nd are calculated as trivalent, with their 4f electrons held in the core, so those moments and levels are left out. Their PAW files are pslibrary's, regenerated with an added f projector that was set by agreement with VASP.", "The ground state's values with spin–orbit coupling are our DFT code's without it, plus the changes that VASP finds in r²SCAN, since our DFT code can't add it with our PAW files that hold 4f electrons in the core."], "caution": "The crystal's structure or ground state is in some doubt; see the notes after the results.", "structure": {"cell": {"a": 8.027, "b": 13.903, "c": 9.277, "beta": 106.76}, "sites": [["Cs", "2a", 0, 0, 0], ["Cs", "4g", 0, 0.334, 0], ["Pr", "2d", 0, 0.5, 0.5], ["Nd", "4h", 0, 0.1667, 0.5], ["Te", "4i", 0.2307, 0, 0.6975], ["Te", "8j", 0.2335, 0.3324, 0.6978]], "relaxed_in": "r²SCAN+rVV10", "starting_structure": "a calculated one from the Alexandria database"}, "values": {"band_gap_eV": 1.89, "gap_type": "indirect", "valence_top_at": "Γ", "conduction_bottom_at": "zone-boundary point k = (0, 1, 0)", "least_direct_gap_eV": 2.41, "least_direct_gap_at": "near k = (0.5, 0.33, −0.45)", "band_gap_with_spin_orbit_eV": 1.6, "least_direct_gap_with_spin_orbit_eV": 2.29}, "ground_state": {"method": "r²SCAN+rVV10", "program": "our DFT code", "energy_above_hull_meV_per_atom": 0, "band_gap_eV": 1.51, "band_gap_with_spin_orbit_eV": 1.22, "magnetic_order_without_4f_moments": "none"}, "notes_on_the_results": {"notes": ["The gap with spin–orbit coupling is HSE06's, less the 0.29 eV that the coupling takes from the gap in VASP's r²SCAN on this structure. That is only an estimate, and may be too wide, since VASP's band edges weren't searched for. The least direct gap with it is estimated in the same way. The coupling can't be added in our DFT code, since our PAW files with 4f electrons in the core are only scalar-relativistic.", "The remaining notes are on the crystal's structure and ground state.", "The ground state's band edges weren't searched for again with spin–orbit coupling, so its gap with that may be too wide."]}, "run_times": {"this_property": ["Our DFT code, HSE06 single point with band energies (12 atoms, 3×3×3 k-mesh, bands at 7 k-points): 5.9 min on 16 vCPUs (Intel Xeon)."]}}